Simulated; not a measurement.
{"molecule": "Co(OAc)", "what": "The cross section and rate for the ionisation of (acetato)cobalt by electrons, with its polarisability, in the gas", "formula": "C2H3CoO2", "ligands": {"OAc": "acetato"}, "about": "Each species is calculated as one molecule in vacuum, in its lowest form found. Molecules are chosen to fill series, and some have never been made.", "series": ["The ions of M(OAc), in the gas", "The ions of CoX, in the gas", "The ions of Co(OAc)ₙ, in the gas"], "method": {"structure": "The lowest form found of the neutral, a triplet, from starts that the learned potential OrbMol-v2 proposed. It was relaxed in ωB97X-D3(BJ), in PySCF.", "cross_section": "The binary-encounter-Bethe (BEB) model of Kim and Rudd (Phys. Rev. A 50, 3954), a formula with no fitted constant, on the binding and kinetic energies of Hartree–Fock orbitals from PySCF 2.15.1. Those are in def2-TZVP. The highest level is moved to ωB97M-V's vertical ionisation energy, as is any that lies above that, and the others keep Hartree–Fock's energies, which are often too deep. The rates depend strongly on those levels, so they're rougher than the peak. It's the total over all the ions that a collision gives, but leaves out excitation followed by autoionisation. Orbitals of like energies are listed together. Atoms beyond Ne have that basis uncontracted, and SBKJC core potentials, after Huo and Kim (Chem. Phys. Lett. 319, 576). Ionisation from those cores is left out.", "dipole_and_polarisability": "ωB97M-V without its VV10 term, in PySCF, with all electrons in x2c-TZVPPall and diffuse functions. The polarisability is the electronic part alone, from the dipole in small static fields."}, "checks_against_measurements": ["On 1 measured peak cross section of a transition metal's compound, BEB on Hartree–Fock's levels is off by 0.30 Å² (2.0%), but that is too few to judge. BEB on G₀W₀'s levels is off by 9.7%.", "The rates, and the cross sections away from the peak, aren't checked.", "On 16 measured polarisabilities (of hydrides, halides, three metallocenes and OsO4), ωB97M-V is off by a mean of 0.31 Å³ (3.6%), which passes the limit of 6% that was set beforehand, as do its trends. It had no case like this one, so this counts as unchecked."], "doubts": ["Some of these results are doubtful; see the notes after them."], "vertical_ionisation_energy_eV": {"ωB97M-V": 7.56, "PBE0-D3(BJ)": 7.4, "r²SCAN-D4": 7.48, "B2GP-PLYP-D3(BJ)": 7.18, "CCSD(T)": 7.38}, "Hartree–Fock_orbitals_[binding_eV,kinetic_eV,electrons]": [[7.0, 14.6, 1, "moved to the ionisation energy"], [12.5, 76.7, 1], [12.6, 61.7, 2], [13.1, 65.8, 1], [13.4, 55.5, 2], [14.7, 87.0, 1], [14.9, 41.9, 1], [15.5, 35.3, 1], [15.5, 39.4, 1], [15.7, 200.4, 1], [15.9, 139.0, 1], [17.2, 63.4, 1], [17.7, 57.2, 1], [17.7, 83.7, 1], [17.9, 109.1, 1], [18.5, 53.6, 2], [19.0, 190.2, 2], [20.2, 225.1, 1], [20.4, 192.0, 1], [20.8, 148.2, 1], [20.9, 60.5, 1], [20.9, 111.8, 1], [27.6, 38.7, 2], [36.0, 77.0, 2], [39.4, 67.1, 2], [77.8, 113.8, 3], [87.9, 116.4, 3], [121.9, 60.1, 1], [130.2, 60.8, 1], [307.8, 436.0, 4], [559.3, 794.4, 4]], "BEB_cross_section_Å²": {"8 eV": 0.0873, "10 eV": 0.492, "12 eV": 0.834, "15 eV": 1.51, "20 eV": 3.14, "30 eV": 5.94, "50 eV": 8.57, "70 eV": 9.43, "100 eV": 9.58, "200 eV": 8.29, "500 eV": 5.31, "1000 eV": 3.36}, "its_peak": {"eV": 91, "Å²": 9.61}, "BEB_rate_coefficient_for_Maxwellian_electrons_m³_per_s": {"kT = 2 eV": {"value": 5e-16, "with_the_methods'_highest_and_lowest_ionisation_energies": [5e-16, 6.5e-16]}, "kT = 3 eV": {"value": 2.7e-15, "with_the_methods'_highest_and_lowest_ionisation_energies": [2.7e-15, 3.2e-15]}, "kT = 5 eV": {"value": 1.3e-14, "with_the_methods'_highest_and_lowest_ionisation_energies": [1.3e-14, 1.5e-14]}, "kT = 10 eV": {"value": 6.3e-14, "with_the_methods'_highest_and_lowest_ionisation_energies": [6.3e-14, 6.6e-14]}}, "in_ωB97M-V": {"dipole_moment_D": 2.03, "mean_polarisability_Å³": 9.11}, "atoms_in_ωB97X-D3(BJ)_Å": "Co 0.000 0.000 0.000; O 1.408 1.385 -0.441; C 0.500 2.071 -1.013; C 0.866 3.385 -1.650; O -0.690 1.649 -1.044; H 1.344 4.023 -0.904; H -0.015 3.875 -2.058; H 1.596 3.204 -2.442", "notes_on_the_results": {"doubts": ["Hartree–Fock settled in another electronic state than DFT's, so the sum on its levels is rougher than usual.", "In the reference determinant of CCSD(T), Co(OAc) is a mixture of spins (⟨S²⟩ is 2.88, against 2.00 for a pure triplet), which makes CCSD(T) and B2GP-PLYP-D3(BJ) less sure.", "In B2GP-PLYP-D3(BJ), Co(OAc) slid away from the electronic state that it started in."]}, "run_times": ["ωB97X-D3(BJ) relaxations of a neutral species, with its vibrations, and its single points in four functionals and with spin–orbit coupling, and its ions at that structure, its Hartree–Fock orbitals and its dipole in small fields, in PySCF (8 atoms): 2,151 s on 4 vCPUs (AMD EPYC).", "ωB97X-D3(BJ) single points of a neutral and its cation, with the neutral's Hartree–Fock orbitals and G0W0 levels, in PySCF (8 atoms): 196 s on 4 vCPUs (AMD EPYC)."]}